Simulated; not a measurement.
{"formula": "WTeS", "space_group": "F-43m", "property": "magnetic ground state among collinear orders", "method": {"name": "r²SCAN", "program": "dft", "known_error": "On metals with no moment on V to Ni or in an f shell in our tests, it told rightly whether a magnet has a net moment or is an antiferromagnet in 4 of 7, gave moments to 7 of 18 that have no magnetic order, and made weak magnets' moments several times too large. Its competing phases and elements may have used any of our builds. Put on one zero, their energies agreed within 0.13 meV per atom in nine of ten, but about one magnetic run in fifty ended in another state."}, "notes": ["The moments are spins alone, and a site's is that within a sphere whose radius is about 0.4 of its atom's shortest bond.", "The values with spin–orbit coupling rest on a further run, with no atom moved and the spins started along c. All the others leave it out.", "The polarisation is averaged over about 0.1 eV."], "caution": "Some of these results are doubtful; see the notes after them.", "structure": {"cell": {"a": 10.289}, "sites": [["W", "16e", 0.0973, 0.0973, 0.0973], ["Te", "16e", 0.3708, 0.3708, 0.3708], ["S", "16e", 0.8714, 0.8714, 0.8714]], "relaxed_in": "r²SCAN", "starting_structure": "a calculated one from the Alexandria database"}, "values": {"magnetic_order": "ferromagnetic", "kind_of_order_is_decided_in_this_method": true, "net_moment_μB_per_formula_unit": 0.34, "magnetisation_T": 0.058, "site_moments_μB": {"W": 0.19}, "spin_polarisation_at_fermi_level_percent": 25, "with_spin_orbit": {"net_spin_moment_μB_per_formula_unit": 0.0}, "without_it_on_the_same_k_points": {"net_spin_moment_μB_per_formula_unit": 0.21}, "list_of_orders": [{"order": "parallel spins", "energy_meV_per_magnetic_atom": 0}, {"order": "no moments", "energy_meV_per_magnetic_atom": 9.1}]}, "ground_state": {"method": "r²SCAN", "program": "dft", "energy_above_hull_meV_per_atom": 78}, "notes_on_the_results": {"notes": ["By their coarse meshes of k-points, the list's energies can be several meV off.", "DFT often gives a metal weak moments that the real one lacks, so this one's may not be real.", "This is the lowest state found from seven collinear starts. The list's distances and energies, per W, are from rougher runs with fewer k-points, on the structure relaxed from parallel spins. With the full k-points, and relaxed only where that promised a gain, the best other state lies 5.7 meV per W higher.", "It isn't a half-metal: the minority spin has a gap of 0.08 eV, but the Fermi level lies 0.22 eV above it.", "Its states at the Fermi level have no value with spin–orbit coupling, since the ground state and the further runs with it and without it don't all have the same net moment, which may or may not be the coupling's doing.", "The moments vanish in a run with spin–orbit coupling, so the magnetic order that is given may exist only without it."]}}